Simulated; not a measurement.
{"formula": "Na3AsS3", "space_group": "P2_13", "property": "point defect", "of": {"defect": "interstitial H"}, "method": {"name": "DD-RSH-CAM supercell at one k-point, with the atoms held where r²SCAN left them after a search in PBEsol, and corrected for its size", "program": "VASP 6.6.1, with our DFT code for the band gap and the permittivities, and pydefect 0.10.1 for the correction"}, "notes": ["Charges from +1 to −1 were calculated, in a supercell of 56 atoms whose images lie 12.1 Å apart. There, at one mean-value k-point, away from Γ, VASP relaxed ten defect structures with PBEsol, and then, with r²SCAN, the best at each charge that the defect held. A relaxation stops, often at its first step in the second functional, once it is predicted to gain under 4 meV more in the first or 8 meV in the second, and that gain is counted. One that runs out of steps may have up to 50 meV left. The size correction (after Kumagai and Oba) uses a static permittivity of 9.9.", "Only its likeliest places were calculated, so a lower one may have been missed. Only the nearest neighbours are listed, so longer bonds may be left out.", "The remaining notes are on the crystal's structure and ground state.", "The gap in r²SCAN is typically 20 to 30% too narrow, by our tests."], "caution": "The crystal's structure or ground state is in some doubt; see the notes after the results.", "structure": {"cell": {"a": 8.533}, "sites": [["Na", "4a", 0.0814, 0.0814, 0.0814], ["Na", "4a", 0.3115, 0.3115, 0.3115], ["Na", "4a", 0.8183, 0.8183, 0.8183], ["As", "4a", 0.5278, 0.5278, 0.5278], ["S", "12b", 0.0016, 0.2245, 0.3948]], "relaxed_in": "r²SCAN", "starting_structure": "a measured one from the Crystallography Open Database"}, "values": {"host_band_gap_eV": 4.34, "stable_charges": [1, 0, -1], "transition_levels": [{"charges": "+1/0", "above_valence_band_eV": 2.3, "below_conduction_band_eV": 2.04}, {"charges": "0/-1", "above_valence_band_eV": 2.57, "below_conduction_band_eV": 1.78}]}, "ground_state": {"method": "r²SCAN", "program": "our DFT code", "energy_above_hull_meV_per_atom": 0, "magnetic_order": "none"}, "notes_on_the_results": {"notes": ["VASP then ran DD-RSH-CAM on three of the defect's structures and on the perfect cell, with the atoms held. Those are the states that were stable in r²SCAN or might become so, and the hybrid hasn't tested any other charge. The valence-band top is the perfect cell's highest level, moved by r²SCAN's step from its k-point to the true top, and the gap of 4.3 eV is DD-RSH-CAM's by our DFT code. DD-RSH-CAM's share of exact exchange falls from 100% at short range to 24% at long range, which is the inverse of the crystal's electronic permittivity, and is half way between at 0.4 Å.", "As the Fermi level rises through the gap, the defect's charge goes from +1 to 0, then −1. (+1/0) lies 2.30 eV above the valence-band top and 2.04 eV below the conduction-band bottom. (0/−1) lies 2.57 eV above the valence-band top and 1.78 eV below the conduction-band bottom.", "Counting from the valence-band top, the study from r²SCAN's energies, in HSE06's gap of 3.4 eV, has (+1/0) at 1.70 eV; (0/−1) at 1.95 eV. That puts (+1/0) 1.73 eV and (0/−1) 1.49 eV below HSE06's conduction-band bottom.", "At a charge of +1, it has 1 S at 1.34 Å. At a charge of 0, with one unpaired electron and 69% of the atoms' spin on one As, it has 1 S at 1.38 Å. At a charge of −1, it has 1 As at 1.59 Å and 1 Na at 2.20 Å.", "The remaining notes are on the crystal's structure and ground state.", "Learned potentials relaxed some other structures of this formula and put them higher, and DFT didn't calculate them, so one may still be lower."], "on_the_method": {"known_error": "This sort of defect wasn't checked systematically, but donors' levels deeper than 0.1 eV were 0.4 eV from measured ones on average, and anion vacancies' 0.2 eV."}}, "run_times": {"this_property": ["Our DFT code, r²SCAN DFPT permittivity and Born charges with their ground state (28 atoms, 32 k-points, further k-points of its own for the field's response): 18 s on 16 vCPUs (AMD EPYC).", "Our DFT code, RPA@r²SCAN dielectric matrix at one q-point with its ground state (28 atoms, 1 k-point, 2,592 empty bands, 100 eV screening cutoff): 1.8 min on 16 vCPUs (Intel Xeon).", "Our DFT code, DD-RSH-CAM single point (28 atoms, 3×3×3 k-mesh): 2.2 min on 16 vCPUs (Intel Xeon).", "Our DFT code, DD-RSH-CAM's screened stand-in single point with band energies (28 atoms, 3×3×3 k-mesh, bands at 2 k-points): 5.5 min on 16 vCPUs (Intel Xeon).", "Our DFT code, r²SCAN single point (28 atoms, 3×3×3 k-mesh): 9 s on 4 vCPUs (Intel Xeon 6975P-C).", "Our DFT code, HSE06 single point with band energies (28 atoms, 3×3×3 k-mesh, bands at 2 k-points): 3.1 min on 16 vCPUs (Intel Xeon).", "Our DFT code, r²SCAN single point with band energies (28 atoms, 32 k-points, bands at 4 k-points): 14 s on 4 vCPUs (AMD EPYC).", "Our DFT code, r²SCAN DFPT Γ-point phonons, permittivity and Born charges with their ground state (28 atoms, 32 k-points, further k-points of its own for the field's response): 88 s on 16 vCPUs (AMD EPYC).", "pydefect, finite-size charge corrections, 12 runs: 2 to 4 s each on 4 vCPUs, summing to 33 s.", "Its runs, timed or not, include those on the perfect crystal, and the semilocal search for the defect's structures."]}}